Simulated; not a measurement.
{"formula": "CaLaRh2Al4", "space_group": "Amm2", "property": "optical response and colour of a metal", "method": {"name": "r²SCAN", "program": "dft", "known_error": "In our tests on 21 metals, its reflectance near 633 nm missed the measured one by 4 percentage points in the median, but by 19 to 28 in copper, TiN and AuAl₂, and in an earlier test by 38 in VN."}, "notes": ["The spectrum is that of independent particles, without local fields or spin–orbit coupling. The free electrons' damping isn't calculated, but taken as 0.1 eV. The transitions between bands are smeared by 0.1 eV, and their lifetimes, which would smooth peaks and dips, are left out.", "A reflectance is a flat surface's at normal incidence, and the colour is that of its mirror reflection in daylight. They and ε are means over polarisations. The film is free-standing and has that mean ε, and the sunlight is AM1.5G. The sphere is far smaller than the wavelength, and a value for a range is a mean over photon energy. The dip is the lowest clear local minimum from 390 to 750 nm, and its place is only rough.", "r²SCAN misplaces the f levels of La, so the transitions from or to them are unreliable.", "The lowest plasmon is taken as the first energy at which ε₁ rises through zero with an ε₂ under 2, or under 5 if that zero is sharp. The strongest peak of energy loss can lie far higher. Over 8 eV ε₁ often grazes zero, so the plasmon can be many eV wide, and another zero could have counted. Its energy hasn't been tested against measurement."], "structure": {"cell": {"a": 7.333, "b": 4.221, "c": 10.398}, "sites": [["Ca", "2a", 0, 0, 0], ["La", "2b", 0.5, 0, 0.1072], ["Rh", "2a", 0, 0, 0.2709], ["Rh", "2b", 0.5, 0, 0.8427], ["Al", "4c", 0.1868, 0, 0.7252], ["Al", "4c", 0.3024, 0, 0.385]], "relaxed_in": "r²SCAN", "starting_structure": "a calculated one from the Open Quantum Materials Database"}, "values": {"unscreened_plasma_energy_of_free_electrons_eV": 3.74, "least_unscreened_plasma_energy_over_polarisations_eV": 3.21, "polarisation_of_plasmon_and_onset": "along b", "lowest_plasmon_eV": 14.12, "interband_onset_eV": null, "reflectance_percent": {"450 nm": 45, "550 nm": 46, "633 nm": 53, "650 nm": 55}, "permittivity_at_633_nm": {"ε1": -3.3, "ε2": 12}, "dip_in_reflectance": {"wavelength_nm": 510, "reflectance_percent": 44}, "interband_ε2": {"0.5 eV": 80, "0.75 eV": 48, "1 eV": 35, "1.25 eV": 27, "1.5 eV": 18, "2 eV": 12, "3 eV": 14, "5 eV": 5.7}, "plasmonic_quality_−ε1/ε2_at_633_nm": 0.27, "colour_CIELAB": {"L*": 74, "a*": 5, "b*": 1, "C*": 5}, "sunlight_absorbed_by_an_opaque_piece_percent": 41, "daylight_through_a_10_nm_film_percent": 36, "width_of_hyperbolic_range_eV": 0.0, "absorption_of_a_small_sphere_in_water_um2_per_um3": {"400 to 700 nm": 20, "700 to 1350 nm": 6.1}, "mean_interband_ε2_from_800_to_2500_nm": 39}, "ground_state": {"method": "r²SCAN", "program": "dft", "energy_above_hull_meV_per_atom": 6, "magnetic_order": "none"}, "notes_on_the_results": {"notes": ["The free electrons' plasma energy is 3.74 eV (3.6 along a, 4.3 along b and 3.2 along c). The plasmon is given for light polarised along b, where the crystal conducts best. That polarisation's ε₁ first rises through zero at 4.34 eV, but with an ε₂ of 5.8 that is too damped to count as a plasmon. The lowest zero that is sharp, or has little loss, is the plasmon at 14.12 eV.", "For light polarised along b, the ε₂ of the transitions between bands is already over 1 at 0.3 eV, the lowest energy that is looked at, so no onset is given. A clear window, in which it stays under 1 just above the plasmon, is looked for only where the plasmon lies under 5 eV.", "At 633 nm, by axis, ε is −2.3 + 9.2i along a, −7.6 + 11i along b and 0.13 + 16i along c. Depending on the polarisation, it reflects 47% along a, 62% along b and 50% along c, a contrast of 15 points.", "The absorption of a small sphere of it in water has no strong, clear peak between 0.5 and 5 eV, but rises to 75 μm² per μm³ by 5 eV. The sphere's plasmon needs ε₁ near −3.5 and a small ε₂.", "From 1.77 eV to 3.20 eV, ε₁ is negative for one polarisation and positive for another, and that is the widest of several such stretches. But to count as hyperbolic it has to be larger in size than ε₂ in both, and no such range is 0.05 eV wide. Within that stretch it comes nearest at 2.38 eV, where ε is 1.8 + 10i along a, −1.9 + 10i along b and 2.1 + 14i along c."]}, "run_times": {"this_property": ["r²SCAN single point with independent-particle optics (8 atoms, 400 k-points, 200-point k-mesh for the optics, 109 bands, k·p interpolation between the k-points): 1.8 min on 4 vCPUs (AMD EPYC)."]}}